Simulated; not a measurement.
{"formula": "C10H11NO4", "space_group": "P-1", "property": "relaxed structure and formation energy", "method": {"name": "r²SCAN+rVV10", "program": "dft", "known_error": "On molecular and organic crystals with hydrogen in our tests, none with a Hubbard U, it put 14 formation energies 0.1 eV per atom below their measured enthalpies, and made volumes 5% too small, on average. Its competing phases and elements may have used any of our builds. Put on one zero, their energies agreed within 0.13 meV per atom in nine of ten, but about one magnetic run in fifty ended in another state."}, "notes": ["The hull is built from a list of measured and predicted phases of these elements, in the same method. Most of those were relaxed by a learned potential and then loosely by DFT, which in a few left the potential's cell as it was.", "The formation energy leaves out zero-point energy, which matters with so much hydrogen.", "The cohesive energy is relative to free atoms, and not to free molecules.", "An organic compound can lie far above the hull and still keep, since its bonds change only over high barriers.", "The groups are judged by their atoms' distances, and leave out bonds to metals.", "A label such as C1 counts that element's sites, in the structure's order.", "The formation energy is relative to graphite, H₂ molecules, O₂ molecules and N₂ molecules.", "Our list of phases has no other structure of this formula, so none was compared.", "In a crystal of molecules, the gap in r²SCAN+rVV10 was typically 35 to 45% narrower than by G₀W₀ in our tests."], "values": {"formation_energy_eV_per_atom": -0.366, "energy_above_hull_meV_per_atom": 185, "cohesive_energy_eV_per_atom": 4.94, "band_gap_eV": 2.89, "gap_is_direct": false, "least_direct_gap_eV": 3.07, "density_g_per_cm3": 1.52, "volume_Å3_per_atom": 8.82, "magnetic_order": "none", "covalent_groups_of_non_metals_per_formula_unit": {"C10H11NO4": 1}, "dimensions_of_bonding": 0, "is_polar": false, "nearest_neighbours_Å": {"H–O": 1.01, "C–H": 1.08, "C–O": 1.21, "C–C": 1.34, "C–N": 1.38}, "neighbours": {"C1 and C6": "1 O at 1.21 to 1.22 Å, 1 N at 1.41 to 1.42 Å and 1 C at 1.47 to 1.50 Å", "C2 and C9": "3 H at 1.08 to 1.10 Å and 1 C at 1.49 Å", "C3": "1 H at 1.09 Å, 1 C at 1.34 Å and 1 N at 1.38 Å (C–C–N 127°)", "C4 and C5": "3 C at 1.35 to 1.50 Å", "C7": "1 H at 1.08 Å and 2 C at 1.34 and 1.46 Å (C–C–C 119°)", "C8": "2 H at 1.09 and 1.10 Å (105° apart) and 2 C at 1.50 Å (C–C–C 105°)", "C10": "2 O at 1.24 and 1.32 Å (123° apart) and 1 C at 1.46 Å", "H1, H2, H3, H4, H5, H6, H7, H8, H10 and H11": "1 C at 1.08 to 1.10 Å", "H9": "1 O at 1.01 Å, facing 1 O at 1.59 Å (O–H···O 177°)", "O1, O2 and O3": "1 C at 1.21 to 1.24 Å", "O4": "1 H at 1.01 Å and 1 C at 1.32 Å", "N": "3 C (1 at 1.38, 1 at 1.41 and 1 at 1.42 Å)"}, "lowest_mixture_of_other_formulas": [{"formula": "C", "share_of_atoms": 0.385}, {"formula": "H2O", "space_group": "R-3", "share_of_atoms": 0.346, "formation_energy_eV_per_atom": -1.067, "structure_is_from": "the Materials Project"}, {"formula": "NH3·H2O", "space_group": "Pbca", "share_of_atoms": 0.269, "formation_energy_eV_per_atom": -0.675}], "energy_above_that_mixture_meV_per_atom": 185}, "structure": {"cell": {"a": 6.399, "b": 7.17, "c": 10.212, "alpha": 93.8, "beta": 100.78, "gamma": 92.6}, "sites": [["C", "2i", 0.035, 0.2426, 0.4311], ["C", "2i", 0.045, 0.3115, 0.1409], ["C", "2i", 0.0829, 0.188, 0.675], ["C", "2i", 0.1367, 0.6514, 0.7907], ["C", "2i", 0.1377, 0.6806, 0.6614], ["C", "2i", 0.2316, 0.6825, 0.4469], ["C", "2i", 0.2784, 0.122, 0.6948], ["C", "2i", 0.3157, 0.6407, 0.5882], ["C", "2i", 0.3244, 0.5761, 0.876], ["C", "2i", 0.3714, 0.07, 0.8278], ["H", "2i", 0.013, 0.7659, 0.956], ["H", "2i", -0.0051, 0.2006, 0.7561], ["H", "2i", 0.1163, 0.446, 0.1206], ["H", "2i", 0.1677, 0.2357, 0.1996], ["H", "2i", 0.2746, 0.45, 0.9197], ["H", "2i", 0.3716, 0.1067, 0.6176], ["H", "2i", 0.3661, 0.4969, 0.5906], ["H", "2i", 0.3871, 0.6782, 0.9604], ["H", "2i", 0.3828, 0.0317, 0.071], ["H", "2i", 0.4526, 0.543, 0.8232], ["H", "2i", 0.4612, 0.73, 0.6257], ["O", "2i", 0.2046, 0.1846, 0.4147], ["O", "2i", 0.2827, 0.0882, 0.9255], ["O", "2i", 0.3122, 0.6596, 0.3496], ["O", "2i", 0.4392, 0.9979, 0.1652], ["N", "2i", 0.0298, 0.7561, 0.4427]], "relaxed_in": "r²SCAN+rVV10", "before_relaxation": {"source": "a measured one from the Crystallography Open Database", "space_group": "P-1", "cell": {"a": 6.538, "b": 7.531, "c": 10.405, "alpha": 93.01, "beta": 101.25, "gamma": 90.41}, "sites": [["C", "2i", 0.0334, 0.2417, 0.4361], ["C", "2i", 0.046, 0.3041, 0.1519], ["C", "2i", 0.0819, 0.186, 0.6763], ["C", "2i", 0.135, 0.6572, 0.784], ["C", "2i", 0.138, 0.6845, 0.6578], ["C", "2i", 0.2325, 0.6883, 0.4495], ["C", "2i", 0.2744, 0.1264, 0.6983], ["C", "2i", 0.3141, 0.6471, 0.5882], ["C", "2i", 0.3204, 0.5829, 0.8716], ["C", "2i", 0.3693, 0.073, 0.8297], ["H", "2i", 0.0008, 0.7653, 0.9287], ["H", "2i", 0.0143, 0.1904, 0.7472], ["H", "2i", 0.1076, 0.4138, 0.1338], ["H", "2i", 0.1476, 0.2388, 0.2093], ["H", "2i", 0.2808, 0.4738, 0.9047], ["H", "2i", 0.3491, 0.1184, 0.6309], ["H", "2i", 0.3537, 0.5235, 0.594], ["H", "2i", 0.3706, 0.6669, 0.9437], ["H", "2i", 0.4018, 0.0182, 0.0858], ["H", "2i", 0.4286, 0.5604, 0.8227], ["H", "2i", 0.4346, 0.7218, 0.6257], ["O", "2i", 0.2017, 0.1881, 0.4219], ["O", "2i", 0.2795, 0.0891, 0.9235], ["O", "2i", 0.3135, 0.6673, 0.3555], ["O", "2i", 0.4458, 0.9909, 0.1613], ["N", "2i", 0.0311, 0.7568, 0.4418]]}}, "measured": ["Measured at an unlisted temperature: a = 6.538 Å, b = 7.531 Å, c = 10.405 Å, α = 93.01°, β = 101.25° and γ = 90.41° (Miao et al., Acta Crystallographica E, 2010; COD 2225295). The relaxed volume is 8.6% smaller. In the measured cell, the relaxed fractional coordinates put every atom but H within 0.13 Å of its measured place, and every H within 0.30 Å. A measured place of H is often rough, above all where it was found with X-rays, which hardly see H and put it too near the atom that it is bonded to."], "notes_on_the_results": {"notes": ["DFT reaches this structure both by itself and after a learned potential has taken the relaxation's first steps. No distortion of lower symmetry was looked for, except any that an order of spins or orbitals brings, so the crystal may be unstable against one.", "Its volume ends 9% smaller than in the measured structure from which it began. The calculation leaves out thermal and zero-point expansion.", "The strongest bonds, judged by their lengths, form separate C₁₀H₁₁O₄N groups, and the shortest contact between those is H–O at 1.59 Å. Between atoms other than H it is O–O at 2.60 Å.", "No moments survive from a start with parallel spins.", "The band gap is indirect, from the zone-boundary point k = (0, 0.5, 0) to the zone-boundary point k = (0.5, 0, 0). The least direct gap lies at a point near k = (0.19, −0.17, 0.02). Here k is in the reciprocal axes of the conventional cell."]}, "run_times": {"relaxation_and_ground_state": ["The learned potential PET-MAD, first guess at the structure, which DFT may not use (52 atoms): 32 s on 4 vCPUs (Intel Xeon).", "r²SCAN+rVV10 single point, 2 runs (52 atoms, 24 k-points, spin-polarised): 10 s each on 16 vCPUs (AMD EPYC).", "r²SCAN+rVV10 relaxation, 4 runs (52 atoms): from 13 s (12 k-points, 13 steps) to 38 s (24 k-points, 16 steps) on 16 vCPUs (AMD EPYC), summing to 79 s.", "r²SCAN+rVV10 single point with band energies, 2 runs (52 atoms, 24 k-points): 13 s (bands at 74 k-points) and 26 s (bands at 114 k-points) on 16 vCPUs (AMD EPYC).", "Together these used 39 vCPU-minutes."]}}